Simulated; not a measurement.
{"film": "amorphous In–Ga–Zn oxide (In:Ga:Zn = 1:1:4)", "defect": "one added H", "method": "Plane-wave PAW DFT in VASP 6.6.1, with the potentials In_d, Ga_d_GW, Zn, O and H, at 450 eV, in a periodic amorphous cell of about 72 metal atoms, made self-consistent at the one k-point (¼, ¼, ¼). Each run begins with a rough one in PBEsol, which in a charged cell gives a BRMIX warning, as it starts from neutral atoms. Every run is a single point at a structure that r²SCAN relaxed in our DFT code, in a cell that a learned potential had quenched. A defect's structure is a minimum from a search about one site. It needn't be the lowest there, nor its charge the stable one. The cell has one defect for about 100 O, and a uniform background cancels any charge. Its O are matched to the perfect film's by the least movement, which also names any vacant site, and a distance from the defect is from the nearest of that site and its H. r²SCAN and LAK are meta-GGAs, and HSE06 is a screened hybrid. A quadrupole coupling, as NMR sees it, is C_Q = eQV_zz/h, where V_zz is the largest principal value in size of the electric field gradient at the nucleus, with the atoms at rest and no spin. η is that tensor's asymmetry, from 0 to 1, and near 1 the sign of C_Q means little. Q is 2.85783 for ²H, −25.58 for ¹⁷O, 772 for ¹¹⁵In, 107 for ⁷¹Ga and 122 for ⁶⁷Zn, in mb (Pyykkö, Mol. Phys. 116, 1328, 2018), the last good to 8%. The cores are frozen, so their polarisation is left out. The atoms described are any H, any hydroxyl's O, the nearest metal to any H on metal and, where electrons are trapped, the nearby metal or pair of metals whose spheres gain most s electrons in r²SCAN. Beside an H, those must also match the metals that hold the electrons in our DFT code. If that leaves no O or no metal, the most changed one is added, which is that within 4 Å whose 1s level the defect moves most, up or down. In, Ga and Zn count as bonded to O within 2.65, 2.35 and 2.5 Å, and to H within 2.45, 2.2 and 2.25, and H to O within 1.3.", "film's_making": "The film is modelled by 6 cubic, periodic and stoichiometric cells of 156 atoms, with no surface and no hydrogen of their own. A learned potential cooled each from a melt, at 10 K/ps from 1,900 to 700 K, at no pressure. 2 more of this film's cells were dropped for beginning to crystallise. r²SCAN relaxed the cells to zero pressure, though a cube keeps a shear stress of about 1 GPa, and aged them: it put a vacancy (neutral, and +2) or a proton at each O, or a hydride beside each metal atom, relaxed, undid that and relaxed again, and kept any form that was over 0.04 eV lower with no O–O or metal–metal bond. A wider search can still find lower ones. A sputtered or ALD film isn't made so, and its structure may differ.", "known_errors": "Against PySCF's r²SCAN with all electrons in 11 small molecules, the gradients at In, Ga and Zn were on average 10 to 12% too small with the usual potentials, and 2 to 4% with semicore ones, which free the next s and p shells. With either they were about 4% too small at O, and 3% too large at H. In four cells of amorphous InGaZnO₄, semicore potentials raised In's by 10%, Ga's by 9% and Zn's by 4%. No value here is corrected for that. In five defects' cells with the usual potentials, a cutoff of 600 eV or four k-points moved an element's in r²SCAN by under 1% on average. No larger cell was tried, and no second code has repeated a film.", "lab_check": "Against seven measured couplings of Zn, Ga and O in crystalline oxides and hydroxides, r²SCAN's median miss was 20%, which misses our bar of 15%, LAK's 20% and HSE06's 18%. r²SCAN's were 20 to 26% too small at three Ga, 43% at the one Zn, and up to 17% too large at three O. With semicore potentials, which we tried afterwards, its median miss was 18%. We found none at In or H, or in a film.", "series": "Quadrupole couplings: added H atoms in amorphous In–Ga–Zn oxide (In:Ga:Zn = 1:1:4)", "cell": {"name": "cell 4, site 118", "atoms_with_no_defect": "In12 Ga12 Zn48 O84", "side_Å": 12.52, "film's_density_g/cm³": 5.7}, "charge": "−1", "hydrogen_is": "a hydroxyl", "atoms_within_4_Å_of_the_defect_or_described_below,_by_their_numbers_in_this_cell,_xyz_in_Å": "H 156: 0.00 0.00 0.00; O 127: -0.04 0.56 0.79; O 88: 0.19 -1.89 -1.40; Zn 37: -1.94 1.15 0.70; Zn 29: 1.26 -0.42 2.00; O 84: -2.34 -0.24 -0.64; O 113: 2.74 0.67 1.08; Ga 18: 1.47 -1.14 -2.48; O 142: 2.16 -2.06 1.30; O 118: 1.18 0.56 -3.08; In 4: -1.83 -1.65 -2.27; Ga 23: -3.02 -1.62 0.37; In 6: 2.20 2.63 0.47; O 116: -0.14 -0.70 3.51; O 106: -1.38 2.68 -2.02; O 130: -2.53 0.98 2.50; Zn 34: -0.48 1.48 -3.35; In 3: -0.05 3.70 -0.73; O 102: 3.12 -1.19 -1.75; Ga 22: 0.83 -3.64 -1.07; O 97: -2.42 -3.03 -0.72; O 126: -2.51 -2.31 2.02; In 9: 3.89 -0.85 0.14", "about_this_form": ["Its H is bonded as at charge +1, and metals nearby trap the two further electrons. Except in Ga-rich films with no In, such forms nearly always lie over their site's form at +1 in HSE06, even with the Fermi level at the conduction edge."], "nuclei": [{"nucleus": "²H of atom 156", "is": "a hydroxyl's H", "neighbours_(and_how_many_O_each_metal_has)": "nearest O at 0.969 and 2.36 Å; its O has Zn at 1.99 Å (4 O), Zn at 2.03 Å (5 O)", "C_Q_MHz": {"r²SCAN": 0.293, "LAK": 0.294, "HSE06": 0.295}, "η": {"r²SCAN": 0.07, "LAK": 0.07, "HSE06": 0.07}}, {"nucleus": "¹⁷O of atom 127", "is": "a hydroxyl's O", "neighbours_(and_how_many_O_each_metal_has)": "Zn at 1.99 Å (4 O), Zn at 2.03 Å (5 O); H at 0.969 Å", "from_the_defect_Å": 0.97, "in_the_perfect_film": "Zn at 1.96 Å (4 O), In at 2.07 Å (5 O), In at 2.08 Å (5 O)", "moved_from_there_Å": 1.89, "in_the_perfect_film_in_r²SCAN": {"C_Q_MHz": 5.93, "η": 0.64}, "C_Q_MHz": {"r²SCAN": 6.74, "LAK": -6.74, "HSE06": 6.84}, "η": {"r²SCAN": 0.91, "LAK": 0.98, "HSE06": 0.9}}, {"nucleus": "¹¹⁵In of atom 6", "is": "a metal with a share of the trapped electrons", "neighbours": "O at 2.13, 2.13 and 2.14 Å; nearest metal In at 2.76 Å", "from_the_defect_Å": 3.46, "in_the_perfect_film": "O at 2.08, 2.13, 2.13, 2.17 and 2.37 Å; nearest metal Zn at 3.03 Å", "moved_from_there_Å": 0.32, "s_electrons_gained_in_r²SCAN": 0.14, "in_the_perfect_film_in_r²SCAN": {"C_Q_MHz": -235, "η": 0.38}, "C_Q_MHz": {"r²SCAN": -360, "LAK": -366, "HSE06": -384}, "η": {"r²SCAN": 0.38, "LAK": 0.36, "HSE06": 0.38}}, {"nucleus": "¹¹⁵In of atom 3", "is": "a metal with a share of the trapped electrons", "neighbours": "O at 2.08, 2.11 and 2.12 Å; nearest metal In at 2.76 Å", "from_the_defect_Å": 3.77, "in_the_perfect_film": "O at 2.06, 2.07, 2.08, 2.08 and 2.53 Å; nearest metal Zn at 3.00 Å", "moved_from_there_Å": 0.69, "s_electrons_gained_in_r²SCAN": 0.11, "in_the_perfect_film_in_r²SCAN": {"C_Q_MHz": 209, "η": 0.57}, "C_Q_MHz": {"r²SCAN": -198, "LAK": -208, "HSE06": -215}, "η": {"r²SCAN": 0.7, "LAK": 0.66, "HSE06": 0.7}}], "other_atoms_within_4_Å": {"columns": "the atom (and its neighbours), its distance from the defect in Å, C_Q in MHz in the perfect film in r²SCAN, the same here in r²SCAN, LAK and HSE06, and η here in r²SCAN", "rows": ["O 88 (InGa2) 2.36 4.87 4.40 4.12 4.56 0.61", "Zn 37 (4 O) 2.36 29.8 24.8 25.3 25.0 0.47", "Zn 29 (5 O, was 4 O) 2.40 22.8 16.2 16.6 16.3 0.29", "O 84 (InGaZn) 2.44 4.88 4.62 4.35 4.81 0.17", "O 113 (In2Zn2) 3.02 -2.43 -3.06 -2.86 -3.28 0.71", "Ga 18 (4 O) 3.10 13.3 11.7 11.7 12.2 0.54", "O 142 (InGaZn) 3.25 4.77 4.60 4.41 4.75 0.86", "O 118 (GaZn2) 3.34 5.23 5.09 4.67 5.29 0.44", "In 4 (6 O) 3.35 -194 -171 -169 -180 0.21", "Ga 23 (4 O) 3.44 23.9 25.6 25.7 26.5 0.20", "O 116 (InGaZn2) 3.58 2.82 -2.63 -2.56 -2.72 0.62", "O 106 (InZn3) 3.62 -2.27 -2.33 -2.14 -2.49 0.82", "O 130 (InZn2) 3.69 4.75 4.72 4.29 4.97 0.57", "Zn 34 (4 O) 3.69 -19.2 -17.2 -17.4 -18.0 0.26", "O 102 (InGaZn) 3.78 5.12 5.12 4.74 5.33 0.46", "Ga 22 (4 O) 3.88 -15.7 -14.6 -14.7 -15.4 0.65", "O 97 (In2GaZn) 3.94 2.68 2.56 2.46 2.68 0.96", "O 126 (InGaZn2) 3.96 -1.81 -1.71 -1.65 1.90 0.99", "In 9 (6 O) 3.98 -241 332 331 351 0.50"]}, "run_times": ["r²SCAN ground state, with core levels and field gradients, in VASP, 2 runs (156 to 157 atoms): 512 to 666 s each on 16 vCPUs (AMD EPYC).", "LAK ground state, with core levels and field gradients, in VASP (157 atoms): 596 s on 16 vCPUs (Intel Xeon).", "HSE06 ground state, with core levels and field gradients, in VASP (157 atoms): 2,634 s on 16 vCPUs (Intel Xeon)."]}